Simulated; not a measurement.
{"reaction": "[VOF₃(OH)(H₂O)]⁻ + HF ⇌ [VOF₄(H₂O)]⁻ + H₂O", "what": "Exchange of hydroxide, oxide or water for HF, to give V(V) with 4 × fluoride, at a net charge of −1", "ligand": {"name": "fluoride", "as_a_neutral_molecule": "HF", "SMILES_without_its_movable_protons,_and_with_its_donors_numbered": "[F-:1]"}, "about": "An equilibrium in water at 25 °C and infinite dilution, of the sort that decides what wet etches, cleans and polishes dissolve and keep in solution. A complex here has one central atom, and is given in its lowest form found, with whatever number of bound waters that has. Ions and ligands are crossed to fill series, so many of these species would really precipitate, polymerise or react further, or form too slowly to be seen, and none of that is considered.", "series": ["Exchange of hydroxide, oxide or water for HF, to give M(V) with 4 × fluoride, at a net charge of −1", "Exchange of hydroxide, oxide or water for L, with a charge of 0, to give V(V) with 4 × L, at a net charge of −1", "Exchange of hydroxide, oxide or water for HF, to give V(V) with n × fluoride, at a net charge of −1", "Exchange of hydroxide, oxide or water for HF, to give V(V) with 4 × fluoride, at a net charge of q"], "method": {"solvent": "There are two models of the water, both inside a continuum. The fuller one gives each solute 12 explicit outer waters, beyond any that are bound to its centre. The other has no outer waters. The continuum has no hydrogen bonds, and hydrates small or highly charged ions too weakly, so without outer waters a reaction that neutralises charge is often too favourable by many powers of ten.", "structures": "The learned potential OrbMol-v2, with a cheap continuum and corrections from DFT, searched the number of bound waters, the donors, the protons' places, the shape and the conformation. The lowest forms were then relaxed in B3LYP-D4 by PySCF, in C-PCM water with SMD's radii, with def2-SVP on H to F, def2-TZVP on heavier atoms (less the main groups' f functions), and diffuse functions on N, chalcogens and halogens. They were ranked by their free energy in ωB97M-V, the main method, less 8 kJ/mol for each bound water, which is our estimate of its gain from outer waters. The lowest was given outer waters, as were any close second and any likely form with one or two more bound waters, which may last only among outer ones. The lowest of those was then taken, by that method and the potential's vibrations, or by DFT's own where those were in doubt. It's used in every method. The model with no outer waters uses the form from which that cluster was begun, which needn't be its own lowest. Except under its clusters, a species is described below as it is with no outer waters.", "outer_waters": "The learned potential searched about 250 arrangements of the outer waters on that form, and B3LYP-D4 relaxed the whole of the likeliest cluster in which the solute keeps its protons and ligands. Its vibrations are from one-sided differences of DFT's forces, less the potential's estimate of their anharmonic error. A solute X has the chemical potential of X(H₂O)₁₂, less that of (H₂O)₁₂ at a twelfth of the liquid's concentration. One minimum so stands for the liquid's many arrangements. Bound waters may come off as it relaxes, which leaves more than 12 outer ones, and those further ones are subtracted at water's own chemical potential. The solute's conformation isn't searched again among the waters, so it may keep an inner hydrogen bond that they would really open. A free ligand, or an ion with only water's ligands, usually has the mean of two or three independent searches. Any CCSD(T) value with outer waters is ωB97M-V's, plus what CCSD(T) changes in the reaction without them, in which each proton is for this counted as H₃O⁺ less H₂O. There is none if a species has another form among the waters.", "free_energies": "All methods share the terms for nuclear motion: a rigid rotor with B3LYP-D4's unscaled harmonic vibrations, from differences of its forces, with Grimme's free-rotor entropy for modes under about 100 cm⁻¹. Small imaginary wavenumbers, which waters' nearly free turns often give, count as real. The terms include the spin's multiplicity and the symmetry number, which for a complex and its clusters is that of its donors on the nearest ideal polyhedron, halved if it's chiral and its ligand isn't. A linear complex has the whole molecule's, if that is larger. Other forms, conformers and orbital degeneracy aren't counted. Solutes are at 1 mol/L, and water is the pure liquid.", "stand_ins": "So it searched again, with a closed-shell element standing in for the centre, for the forms and outer waters of [VOF₃(OH)(H₂O)]⁻, and for the forms and outer waters of [VOF₄(H₂O)]⁻. DFT relaxed both results with the real element, and the second was taken if it was clearly lower or a new form.", "energies": "Final energies are single points by PySCF, in the def2-TZVPD basis with density fitting, in SMD's continuum of water at 25 °C, with SMD18's radii for Br and I and at least 2 Å for each metal. Elements past Kr have def2's scalar-relativistic core potentials, and there is no other relativity, no spin–orbit coupling and no counterpoise correction. The second continuum is C-PCM, with 1.2 times the van der Waals radii (1.32 Å for H, and at least 2.4 Å for metals) and no surface tensions. The values in a vacuum are on the same structures. There most ions with two or more negative charges don't bind their last electrons, which only the basis holds in. CCSD(T) is a composite estimate of its basis limit in a vacuum, with ωB97M-V's solvation energy added: Hartree–Fock in quadruple zeta, MP2's correlation extrapolated from triple and quadruple zeta (both by PySCF), and Psi4's DLPNO-CCSD(T) less its local MP2 in triple zeta, with its normal cut-offs, but for a tight one on pairs and looser ones on triples. The bases are jun-cc-pV(n+d)Z for H, B to F and Al to Cl, cc-pwCVnZ for the d block, and aug-cc-pwCVnZ less its highest diffuse shell for the heavier p block, with core potentials from Cu on. The d block's outer cores and the heavier p block's d shells are correlated, and other cores are frozen. On 14 small reactions of ours, the local approximation was 0.014 eV (0.6% of their mean size) from canonical CCSD(T) on average, and at most 0.04 eV (3%), and bound every complex a little too weakly. The local approximation can err more for a metal's oxo ions than for other species. On seven such reactions it was within 0.04 eV of canonical CCSD(T) for four, and off by 1.0, 2.2 and 2.3 powers of ten for the rest, the last being for HMnO₄'s pKa with no outer waters, which it puts at −2.0 against the canonical −4.3 (about 50% off).", "water": "With outer waters, a water molecule's chemical potential is the step from (H₂O)₁₂ to (H₂O)₁₃, by the means of about 16 searches of each. Without them, it's that of one molecule in the continuum, at 55.34 mol/L.", "properties": "Charges, spins and Wiberg's bond orders are of ωB97M-V's orbitals in SMD, in intrinsic atomic orbitals that are built on the free atoms' Hartree–Fock orbitals. The frontier levels are that calculation's too, where the lowest empty one is often a diffuse state, and the dipole is about the centre of mass.", "tests": "Of 464 species that were searched again with twice the starts, 13 came out over 14 kJ/mol lower with outer waters, which is 2.5 powers of ten in a constant, and 13 as much higher. The largest fall was 25 kJ/mol. Of 925 searches of outer waters on ions that had several, 1 ended over 25 kJ/mol above their middle one, or the lower of two. Such a stray is left out, but wouldn't be noticed in a complex with a ligand, which nearly always has only one. In 189 reactions with no outer waters, ωB97M-V/def2-QZVPPD was 2.9 kJ/mol from the main method on average (4.2% of their free energies' mean size). In 189 reactions with no outer waters, ωB97M-V by Psi4 was 0.9 kJ/mol from the main method on average (1.3% of their free energies' mean size).", "runs": "The runs below include those on rival forms, whose warnings needn't apply to the forms that are used."}, "results": [{"model": "with 12 outer waters", "equation": "[VOF₃(OH)(H₂O)]⁻ + HF ⇌ [VOF₄(H₂O)]⁻ + H₂O", "known_error": "We found too few measured constants of this sort to check it. As a rough guide, this is the check of our binding constants. Against 553 binding constants that were measured, or follow from measured constants, ωB97M-V's values with 12 outer waters were 2.5 powers of ten off on average (50% of their mean size), with a mean error of +1.8.", "scatter": "Independent searches of one solute's outer waters scatter by about 6 kJ/mol, which here is a standard deviation of about 1.5 in the value.", "log₁₀ K of exchange": {"ωB97M-V": 4.1, "PBE0-D3(BJ)": 3.5, "r²SCAN-D4": 3.4, "CCSD(T)": 3.4}, "agreement": "The 4 methods agree in sign, and span 0.7, or 17% of ωB97M-V's value. They share the structures and the model of the water, whose errors aren't in that spread."}, {"model": "with no outer waters", "equation": "[VOF₃(OH)(H₂O)]⁻ + HF ⇌ [VOF₄(H₂O)]⁻ + H₂O", "known_error": "We found too few measured constants of this sort to check it. As a rough guide, this is the check of our binding constants. Against 553 binding constants that were measured, or follow from measured constants, ωB97M-V's values with no outer waters were 9.3 powers of ten off on average (185% of their mean size), with a mean error of +9.3.", "log₁₀ K of exchange": {"ωB97M-V": 7.0, "PBE0-D3(BJ)": 6.7, "r²SCAN-D4": 7.3, "LC-ωPBE-D3(BJ)": 7.6, "CCSD(T)": 6.3}, "agreement": "The 5 methods agree in sign, and span 1.3, or 19% of ωB97M-V's value. They share the structures and the model of the water, whose errors aren't in that spread.", "in_another_continuum": {"ωB97M-V in C-PCM": 6.8}}], "free_energy's_parts_kJ_per_mol": {"ωB97M-V energy in a vacuum": -62.4, "ωB97M-V SMD solvation": 8.9, "B3LYP-D4 nuclear motion, with spin and symmetry": 13.4, "total with no outer waters": -40.1, "ωB97M-V change to the model with outer waters": 17.0, "total with 12 outer waters": -23.2}, "species": [{"species": "[VOF₃(OH)(H₂O)]⁻", "spin": "singlet", "coordination_number": 6, "shape": "distorted octahedral", "opposite_each_other": ["F and F", "F and OH", "H₂O and O"], "bonds_to_the_centre": [{"donor": "F", "B3LYP-D4_lengths_Å": [1.843, 1.844, 1.852], "ωB97M-V_bond_orders": [0.58, 0.58, 0.57]}, {"donor": "O", "B3LYP-D4_lengths_Å": [1.578], "ωB97M-V_bond_orders": [2.04]}, {"donor": "OH", "B3LYP-D4_lengths_Å": [1.822], "ωB97M-V_bond_orders": [0.89]}, {"donor": "H₂O", "B3LYP-D4_lengths_Å": [2.544], "ωB97M-V_bond_orders": [0.09]}], "ωB97M-V_charges_e": {"V": 1.58, "F, on average": -0.6, "O": -0.47, "OH": -0.39, "H₂O": 0.07}, "most_positive_proton": {"on": "O", "ωB97M-V_charge_e": 0.419, "B3LYP-D4_bond_length_Å": 0.97}, "ωB97M-V_levels_eV": {"highest filled": -11.104, "lowest empty": -0.552}, "ωB97M-V_dipole_D": 6.41, "ωB97M-V_SMD_solvation_energy_kJ_per_mol": -279.5, "CCSD_T1_diagnostic": 0.0289, "B3LYP-D4_zero_point_energy_kJ_per_mol": 122.6, "symmetry_number": 1, "searched": {"relaxations by the learned potential": 704, "constitutions ranked by DFT": 20, "forms that DFT began to relax": 21}, "other_forms": [{"form": "[VOF₃(OH)]⁻", "spin": "singlet", "shape": "square pyramidal", "donors": {"F": 3, "O": 1, "OH": 1}, "free_energy_above_it_with_no_outer_waters_kJ_per_mol": {"ωB97M-V": -7.3, "PBE0-D3(BJ)": -11.8, "r²SCAN-D4": -4.1, "LC-ωPBE-D3(BJ)": -12.5}}], "forms_compared_with_outer_waters": {"about": "Each is from its own search, and as DFT left it. Their free energies are by ωB97M-V and the learned potential's vibrations, and are unsure by about 10 kJ/mol. ", "forms": [{"form": "[VOF₃(OH)(H₂O)]⁻", "spin": "singlet", "shape": "octahedral", "donors": {"F": 3, "O": 1, "OH": 1, "H₂O": 1}, "free_energy_kJ_per_mol": 0}, {"form": "[VOF₃(OH)]⁻", "spin": "singlet", "shape": "trigonal bipyramidal", "donors": {"F": 3, "O": 1, "OH": 1}, "free_energy_kJ_per_mol": 9}]}, "its_clusters_with_outer_waters": [{"hydrogen_bonds_given_to_the_outer_waters": 3, "hydrogen_bonds_taken_from_them": 7, "ωB97M-V_charge_on_them_e": -0.14, "B3LYP-D4_bonds_to_the_centre_Å": {"F": [1.845, 1.871, 1.882], "O": [1.57], "OH": [1.797], "H₂O": [2.555]}, "ωB97M-V_chemical_potential_less_that_with_no_outer_waters_kJ_per_mol": 6.5}]}, {"species": "HF", "spin": "singlet", "most_positive_proton": {"on": "F", "ωB97M-V_charge_e": 0.511, "B3LYP-D4_bond_length_Å": 0.936}, "ωB97M-V_most_negative_donor's_charge_e": -0.51, "ωB97M-V_levels_eV": {"highest filled": -14.327, "lowest empty": 2.126}, "ωB97M-V_dipole_D": 2.17, "ωB97M-V_SMD_solvation_energy_kJ_per_mol": -17.9, "CCSD_T1_diagnostic": 0.01, "B3LYP-D4_zero_point_energy_kJ_per_mol": 23.4, "symmetry_number": 1, "searched": {"relaxations by the learned potential": 88, "constitutions ranked by DFT": 1, "forms that DFT began to relax": 1}, "its_clusters_with_outer_waters": [{"hydrogen_bonds_given_to_the_outer_waters": 1, "hydrogen_bonds_taken_from_them": 2, "ωB97M-V_charge_on_them_e": 0.17, "ωB97M-V_chemical_potential_less_that_with_no_outer_waters_kJ_per_mol": -12.1}, {"hydrogen_bonds_given_to_the_outer_waters": 1, "hydrogen_bonds_taken_from_them": 1, "ωB97M-V_charge_on_them_e": 0.16, "ωB97M-V_chemical_potential_less_that_with_no_outer_waters_kJ_per_mol": -9.1}, {"hydrogen_bonds_given_to_the_outer_waters": 1, "hydrogen_bonds_taken_from_them": 2, "ωB97M-V_charge_on_them_e": 0.17, "ωB97M-V_chemical_potential_less_that_with_no_outer_waters_kJ_per_mol": -8.6}]}, {"species": "[VOF₄(H₂O)]⁻", "spin": "singlet", "coordination_number": 6, "shape": "distorted octahedral", "opposite_each_other": ["F and F", "F and F", "H₂O and O"], "bonds_to_the_centre": [{"donor": "F", "B3LYP-D4_lengths_Å": [1.82, 1.82, 1.823, 1.824], "ωB97M-V_bond_orders": [0.64, 0.64, 0.63, 0.63]}, {"donor": "O", "B3LYP-D4_lengths_Å": [1.573], "ωB97M-V_bond_orders": [2.07]}, {"donor": "H₂O", "B3LYP-D4_lengths_Å": [2.501], "ωB97M-V_bond_orders": [0.1]}], "ωB97M-V_charges_e": {"V": 1.63, "F, on average": -0.56, "O": -0.43, "H₂O": 0.06}, "most_positive_proton": {"on": "O", "ωB97M-V_charge_e": 0.418, "B3LYP-D4_bond_length_Å": 0.97}, "ωB97M-V_levels_eV": {"highest filled": -11.733, "lowest empty": -0.947}, "ωB97M-V_dipole_D": 4.5, "ωB97M-V_SMD_solvation_energy_kJ_per_mol": -257.7, "CCSD_T1_diagnostic": 0.0286, "B3LYP-D4_zero_point_energy_kJ_per_mol": 93.6, "symmetry_number": 4, "searched": {"relaxations by the learned potential": 704, "constitutions ranked by DFT": 14, "forms that DFT began to relax": 12}, "other_forms": [{"form": "[VOF₄]⁻", "spin": "singlet", "shape": "square pyramidal", "donors": {"F": 4, "O": 1}, "free_energy_above_it_with_no_outer_waters_kJ_per_mol": {"ωB97M-V": -6.5, "PBE0-D3(BJ)": -11.9, "r²SCAN-D4": -4.6, "LC-ωPBE-D3(BJ)": -12.1}}], "B3LYP-D4_harmonic_wavenumbers_cm⁻¹": "84 123 136 143 174 232 242 290 316 326 329 377 430 464 575 577 594 1053 1583 3766 3841", "B3LYP-D4_atoms_Å": "V 0.000 0.000 0.000; F 0.094 -1.542 -0.968; F -1.793 0.018 -0.329; F -0.109 1.792 0.296; F 1.777 0.227 -0.323; O 0.029 -0.557 1.471; O -0.040 0.884 -2.340; H -0.918 1.239 -2.551; H 0.072 0.142 -2.955", "its_clusters_with_outer_waters": [{"hydrogen_bonds_given_to_the_outer_waters": 2, "hydrogen_bonds_taken_from_them": 6, "ωB97M-V_charge_on_them_e": -0.1, "B3LYP-D4_bonds_to_the_centre_Å": {"F": [1.821, 1.826, 1.832, 1.849], "O": [1.568], "H₂O": [2.366]}, "ωB97M-V_chemical_potential_less_that_with_no_outer_waters_kJ_per_mol": 4.5}], "the_first_cluster's_B3LYP-D4_atoms_Å": "V 0.000 0.000 0.000; F 0.687 -1.208 -1.176; F -1.454 -1.083 0.214; F -0.998 1.396 0.689; F 1.131 1.250 -0.718; O 0.811 -0.378 1.288; O -1.274 0.629 -1.892; H -1.268 1.600 -2.096; H -1.000 0.204 -2.739; O 0.921 3.784 -3.829; H 0.855 3.987 -4.774; H 1.238 2.845 -3.785; O -3.841 2.676 -3.919; H -2.943 2.920 -3.581; H -3.689 2.310 -4.803; O -0.139 4.096 0.856; H -0.938 4.449 0.412; H -0.284 3.133 0.833; O -2.666 -2.950 -1.516; H -3.463 -2.543 -1.933; H -2.332 -2.278 -0.893; O -0.407 -2.954 -3.081; H -1.275 -3.012 -2.608; H 0.173 -2.553 -2.408; O -3.625 2.297 0.335; H -2.749 1.922 0.553; H -3.903 1.779 -0.456; O -0.433 -0.506 -4.256; H -1.014 -0.423 -5.027; H -0.467 -1.459 -3.978; O -1.484 3.225 -2.651; H -0.647 3.553 -3.060; H -1.754 3.858 -1.947; O 1.690 1.178 -3.468; H 0.996 0.583 -3.828; H 1.542 1.156 -2.503; O -2.525 4.634 -0.526; H -3.142 5.378 -0.596; H -3.054 3.857 -0.206; O -4.892 -1.753 -2.650; H -4.643 -0.813 -2.453; H -4.867 -1.822 -3.617; O -4.031 0.733 -1.954; H -4.099 1.388 -2.689; H -3.059 0.559 -1.904"}], "run_times": ["a search by a learned potential (OrbMol-v2, with a cheap continuum), with single points by B3LYP-D4 in C-PCM water in PySCF, 4 runs (2 to 10 atoms): 18 to 104 s each on 8 vCPUs (AMD EPYC, Intel Xeon).", "relaxation of the likeliest forms by B3LYP-D4 in C-PCM water, in PySCF, 9 runs (2 to 10 atoms): 16 to 264 s each on 4 vCPUs (AMD EPYC, Intel Xeon).", "a search by a learned potential (OrbMol-v2, with a cheap continuum), with single points and forces by B3LYP-D4 in C-PCM water in PySCF, 2 runs (12 to 13 atoms): 134 to 141 s each on 8 vCPUs (AMD EPYC).", "a search by a learned potential (OrbMol-v2, with a cheap continuum and a closed-shell stand-in for the centre), with single points by B3LYP-D4 in C-PCM water in PySCF, 2 runs (9 to 10 atoms): 56 to 62 s each on 8 vCPUs (Intel Xeon).", "a search by a learned potential (OrbMol-v2, with a cheap continuum and a closed-shell stand-in for the centre), with single points and forces by B3LYP-D4 in C-PCM water in PySCF, 2 runs (12 to 13 atoms): 109 to 181 s each on 8 vCPUs (AMD EPYC, Intel Xeon).", "vibrations by B3LYP-D4 in C-PCM water, in PySCF, 7 runs (2 to 10 atoms): 5 to 272 s each on 4 vCPUs (AMD EPYC).", "def2-TZVPD single points in PySCF, in four functionals in SMD water, and in ωB97M-V also in C-PCM and a vacuum, 11 runs (2 to 10 atoms): 9 to 357 s each on 4 vCPUs (AMD EPYC, Intel Xeon).", "a search for forms with more bound waters by a learned potential (OrbMol-v2, with a cheap continuum), with single points by B3LYP-D4 in C-PCM water in PySCF, 2 runs (12 to 13 atoms): 25 to 36 s each on 8 vCPUs (AMD EPYC).", "a search of outer waters by a learned potential (OrbMol-v2, with a cheap continuum), 7 runs (38 to 46 atoms): 374 to 795 s each on 32 vCPUs (AMD EPYC, Intel Xeon).", "relaxation with outer waters by B3LYP-D4 in C-PCM water, in PySCF, 11 runs (38 to 46 atoms): 313 to 1,603 s each on 16 vCPUs (AMD EPYC, Intel Xeon).", "a search of outer waters by a learned potential (OrbMol-v2, with a cheap continuum), with a closed-shell stand-in for the centre, 4 runs (42 to 46 atoms): 503 to 1,222 s each on 32 vCPUs (AMD EPYC, Intel Xeon).", "def2-TZVPD single points in PySCF, in three functionals in SMD water, 4 runs (42 to 46 atoms): 896 to 1,407 s each on 16 vCPUs (AMD EPYC, Intel Xeon).", "vibrations with outer waters by B3LYP-D4 in C-PCM water, in PySCF, 7 runs (38 to 46 atoms): 856 to 1,542 s each on 32 vCPUs (AMD EPYC, Intel Xeon).", "def2-TZVPD single points in PySCF, in three functionals in SMD water, 3 runs (38 atoms): 551 to 857 s each on 8 vCPUs (AMD EPYC, Intel Xeon).", "relaxation of the likeliest forms by B3LYP-D4 in C-PCM water, in PySCF (9 atoms): 136 s on 8 vCPUs (AMD EPYC)."]}